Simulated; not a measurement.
{"material": "amorphous SiO₂/largely crystalline HfO₂ with an oxide layer of 75% Li and 25% Y", "family": "dipole layers between amorphous silica and largely crystalline hafnia", "design": {"dopant": "Y", "codopant": "Li", "share": 75}, "added_cations_1e14_per_cm2": {"Li": 5.44, "Y": 1.81}, "method": "Learned potentials made this structure. NEP89 quenched the two films, and PET-MAD relaxed them, and then, with every mass set to 25 u, melted the middle of the stack at 5000 K, held it at 3200 K for 4.5 ps, cooled it to 1400 K in 9 ps and then to 100 K, and relaxed it. r²SCAN at 500 eV (PAW, Γ point, dipole correction) then relaxed it for up to 12 steps, towards 0.12 eV/Å. Atoms tagged 0 stayed where the potentials put them, and those tagged 2 moved as one body. The undoped stacks' and crystalline oxides' values were calculated beforehand in the DFT code, with the same PAW files. A threshold shift is the vacuum step of a blank, which is the same stack with a layer of HfO₂, less this stack's.", "check_against_measurements": "This method missed its check: for six elements, differences between mean shifts were 0.32 V off, where 0.25 was allowed and predicting no change gives 0.44. That supports a large change's direction, and not its size. The other quantities are unchecked. No measured shift was compared for Li. Measured with Y alone, in other stacks: −0.14 V for 0.1 nm of its oxide, and −0.22 V for 0.7 nm (Zheng et al., IEEE Transactions on Electron Devices, 2022).", "limits": "There is no silicon channel, gate metal or fixed charge, and the layer was put at the interface by hand. The potentials have no explicit long-range electrostatics. PET-MAD's energies favour large dipoles more than r²SCAN's do, so it probably exaggerates differences between layers. The slab's free faces can set its gap. The melt's height is fixed by an assumed volume for each oxide, which the added thickness mostly repeats.", "note": "This is one small glass. Its step scatters from glass to glass by 0.6 to 1.2 V, depending on the layer, so only the mean of many is a prediction. A state's shares are as the DFT code divides it among the atoms, and another division would give other shares.", "zero_of_the_shifts": "The blank only adds HfO₂ to HfO₂, which should shift nothing, yet its vacuum step lies 0.26 ± 0.05 V from that of the stack with no layer, for an unknown cause. So the zero of these shifts is unsure by about that much, and those from the blank were mostly more negative than the measured ones.", "threshold_shift_of_all_cells_V": {"mean": -0.751, "standard_error": 0.082, "cells": 127, "mean_from_the_stack_with_no_layer": -0.49}, "r2SCAN": {"vacuum_step_hafnia_less_silica_eV": 2.053, "slab_gap_eV": 2.185, "highest_filled_state_shares": {"O": 0.96, "Si": 0.0, "Hf": 0.04, "Y": 0.0, "Li": 0.0}, "lowest_empty_state_shares": {"O": 0.65, "Si": 0.32, "Hf": 0.0, "Y": 0.0, "Li": 0.02}, "threshold_shift_V": -3.875, "largest_force_left_eV_per_angstrom": 0.087, "dopants": {"Li": {"effective_coordination_number": 2.92, "oxygen_bond_angstrom": 1.955, "share_of_its_oxygens_on_Si": 0.62, "share_of_its_oxygens_on_Hf": 0.69}, "Y": {"effective_coordination_number": 4.91, "oxygen_bond_angstrom": 2.204, "share_of_its_oxygens_on_Si": 0.45, "share_of_its_oxygens_on_Hf": 0.64}}, "Si_O_Si_bridges": 41, "oxygens_on_one_Si": 13, "O_O_bonds": 0}, "structure_from_the_learned_potentials": {"cell_angstrom": [10.5, 10.5, 28.0], "elements": "O O Si O O O O O O Si Si Si Si O O Si O Si O O O Si Si O O Si O O Si O O O O Si O Si Si O O Si O O O O O O O O Si O O O Si O O O O Si Si Si Si O Si Si O O O O O Si O O Hf O O Hf O Hf Hf O O O Hf Hf O O Hf O Hf O Hf O O O Hf O Hf O O O O O Hf O O O O O O O O O O O O O O O O Hf O O Hf Hf O O O Hf O O Hf Hf O O O Hf O O Hf Hf O Hf Hf Hf O Y O Li Li O O Li O Li Li Y Li O", "tags": "11001001010010001110111011101010100111100110100101100101011000010011101021212121212121112222221211111221222211121111211111121122221122221221212211111111111111", "positions_angstrom": [[3.347, 2.49, 15.285], [4.334, 8.79, 9.985], [0.344, 5.976, 6.323], [9.718, 9.804, 5.512], [2.919, 2.185, 8.927], [4.152, 6.838, 8.01], [7.251, 0.693, 5.396], [7.218, 5.429, 11.915], [0.529, 8.757, 7.631], [7.739, 0.676, 11.14], [0.458, 9.596, 9.003], [3.5, 6.407, 6.583], [4.128, 5.802, 10.845], [6.832, 5.11, 6.873], [0.654, 3.058, 8.055], [5.507, 4.121, 6.742], [7.048, 10.468, 9.837], [9.014, 8.618, 11.22], [7.898, 5.385, 9.329], [6.113, 8.684, 8.016], [10.295, 5.321, 12.333], [4.149, 3.119, 9.406], [7.112, 6.223, 10.51], [4.323, 5.068, 6.126], [9.948, 7.888, 12.326], [2.949, 8.474, 10.818], [1.114, 5.628, 17.195], [5.189, 3.599, 8.25], [1.282, 2.056, 9.196], [5.562, 2.706, 5.87], [5.539, 6.31, 10.136], [8.28, 10.356, 7.599], [8.55, 2.02, 10.894], [6.818, 10.139, 8.283], [4.544, 0.043, 5.48], [10.099, 6.561, 13.251], [1.959, 3.376, 15.217], [3.266, 8.948, 12.331], [9.689, 9.077, 9.84], [5.759, 1.071, 6.033], [3.595, 9.379, 7.63], [2.775, 10.211, 14.61], [5.089, 2.356, 10.486], [9.48, 6.137, 7.253], [2.896, 6.846, 10.797], [8.721, 3.647, 7.604], [3.735, 7.748, 5.621], [1.703, 9.158, 10.047], [0.486, 8.895, 5.996], [5.906, 3.376, 12.808], [7.78, 7.664, 10.76], [1.92, 6.02, 6.801], [4.563, 8.34, 8.434], [4.128, 1.416, 12.835], [1.916, 9.595, 5.552], [3.594, 4.455, 10.146], [0.292, 7.362, 5.427], [3.587, 8.942, 14.004], [5.342, 2.074, 12.062], [8.717, 0.44, 6.128], [3.476, 9.358, 6.002], [0.119, 4.393, 5.845], [10.071, 3.192, 6.839], [6.003, 4.984, 12.929], [9.642, 1.796, 6.126], [0.574, 0.648, 8.627], [5.121, 9.514, 14.098], [0.99, 2.333, 10.738], [4.594, 5.587, 12.386], [8.234, 5.179, 7.74], [8.521, 9.979, 11.942], [5.866, 0.78, 7.629], [6.518, 5.871, 21.077], [9.984, 0.398, 18.972], [4.769, 6.985, 20.786], [6.551, 1.688, 17.431], [6.517, 4.498, 22.549], [4.784, 4.365, 18.443], [1.271, 3.208, 22.177], [6.324, 8.443, 18.31], [3.02, 4.499, 22.548], [1.095, 8.093, 16.636], [8.27, 8.458, 22.173], [4.479, 0.946, 14.996], [1.272, 9.713, 20.59], [10.048, 8.377, 18.612], [8.3, 4.267, 18.52], [8.664, 3.214, 13.946], [3.018, 5.871, 21.075], [3.019, 9.748, 22.549], [10.019, 0.625, 21.073], [10.019, 4.501, 22.55], [3.019, 2.058, 22.604], [6.519, 7.308, 22.602], [1.342, 9.465, 18.342], [1.271, 4.462, 20.593], [9.971, 6.905, 17.13], [9.695, 5.759, 18.882], [6.603, 5.633, 18.856], [1.248, 2.926, 13.801], [6.46, 1.658, 15.163], [8.267, 4.463, 20.594], [8.27, 3.207, 22.177], [8.225, 5.278, 16.634], [10.019, 2.059, 22.601], [3.018, 7.307, 22.6], [4.769, 1.736, 20.787], [10.019, 7.31, 22.601], [4.557, 5.868, 16.907], [8.329, 8.077, 16.763], [8.26, 0.348, 16.962], [8.268, 9.712, 20.589], [6.548, 3.056, 18.91], [0.936, 0.239, 16.877], [3.25, 7.578, 14.744], [0.98, 3.014, 16.498], [8.269, 6.987, 20.786], [3.255, 8.354, 17.848], [6.533, 0.353, 18.978], [7.426, 3.687, 15.321], [2.951, 0.182, 19.009], [10.149, 3.133, 18.715], [10.069, 1.616, 17.371], [6.519, 0.622, 21.077], [3.212, 3.154, 18.274], [4.932, 0.406, 16.903], [10.018, 9.751, 22.543], [1.27, 8.458, 22.173], [4.769, 9.709, 20.592], [1.271, 1.739, 20.786], [8.229, 9.394, 18.408], [1.517, 4.137, 18.474], [4.77, 4.46, 20.591], [6.52, 2.058, 22.603], [6.52, 9.749, 22.548], [4.77, 8.455, 22.175], [3.023, 5.591, 18.985], [8.269, 1.738, 20.785], [3.019, 0.622, 21.077], [2.72, 6.682, 16.529], [1.269, 6.988, 20.785], [4.653, 9.644, 18.503], [10.018, 5.873, 21.077], [4.77, 3.206, 22.175], [5.704, 3.539, 16.661], [10.115, 3.178, 12.412], [6.462, 0.893, 12.122], [5.191, 9.912, 12.261], [8.165, 3.062, 9.463], [2.56, 4.89, 15.261], [10.034, 6.711, 14.777], [1.288, 9.614, 15.514], [8.33, 2.783, 16.935], [7.546, 0.073, 15.204], [2.336, 1.849, 12.727], [6.558, 6.764, 16.946], [4.412, 4.438, 15.525], [6.313, 5.292, 14.463]]}, "structure_after_r2SCAN": {"cell_angstrom": [10.5, 10.5, 28.0], "elements": "O O Si O O O O O O Si Si Si Si O O Si O Si O O O Si Si O O Si O O Si O O O O Si O Si Si O O Si O O O O O O O O Si O O O Si O O O O Si Si Si Si O Si Si O O O O O Si O O Hf O O Hf O Hf Hf O O O Hf Hf O O Hf O Hf O Hf O O O Hf O Hf O O O O O Hf O O O O O O O O O O O O O O O O Hf O O Hf Hf O O O Hf O O Hf Hf O O O Hf O O Hf Hf O Hf Hf Hf O Y O Li Li O O Li O Li Li Y Li O", "tags": "11001001010010001110111011101010100111100110100101100101011000010011101021212121212121112222221211111221222211121111211111121122221122221221212211111111111111", "positions_angstrom": [[2.839, 2.326, 14.988], [4.286, 8.78, 9.974], [0.344, 5.976, 6.323], [9.718, 9.804, 5.512], [2.907, 2.124, 8.896], [4.152, 6.838, 8.01], [7.251, 0.693, 5.396], [6.976, 5.245, 11.798], [0.529, 8.757, 7.631], [7.581, 0.635, 11.132], [0.458, 9.596, 9.003], [3.5, 6.407, 6.583], [4.016, 5.795, 10.693], [6.832, 5.11, 6.873], [0.654, 3.058, 8.055], [5.507, 4.121, 6.742], [6.934, 10.377, 9.84], [8.96, 8.606, 11.184], [7.825, 5.394, 9.297], [6.113, 8.684, 8.016], [9.987, 5.29, 12.042], [4.114, 3.079, 9.376], [7.011, 6.19, 10.492], [4.323, 5.068, 6.126], [9.899, 7.877, 12.28], [2.875, 8.4, 10.746], [0.514, 5.294, 16.957], [5.189, 3.599, 8.25], [1.262, 2.047, 9.19], [5.562, 2.706, 5.87], [5.457, 6.327, 10.048], [8.28, 10.356, 7.599], [8.308, 1.987, 10.727], [6.818, 10.139, 8.283], [4.544, 0.043, 5.48], [9.842, 6.448, 13.073], [1.412, 3.151, 14.993], [3.138, 8.69, 12.282], [9.656, 9.059, 9.8], [5.759, 1.071, 6.033], [3.595, 9.379, 7.63], [2.428, 9.928, 14.432], [5.103, 2.376, 10.445], [9.48, 6.137, 7.253], [2.769, 6.798, 10.507], [8.721, 3.647, 7.604], [3.735, 7.748, 5.621], [1.678, 9.191, 10.023], [0.486, 8.895, 5.996], [5.471, 3.331, 12.857], [7.728, 7.6, 10.788], [1.92, 6.02, 6.801], [4.563, 8.34, 8.434], [3.85, 1.215, 12.564], [1.916, 9.595, 5.552], [3.509, 4.422, 10.025], [0.292, 7.362, 5.427], [3.336, 8.66, 13.978], [5.14, 1.977, 12.044], [8.717, 0.44, 6.128], [3.476, 9.358, 6.002], [0.119, 4.393, 5.845], [10.071, 3.192, 6.839], [5.734, 4.943, 12.85], [9.642, 1.796, 6.126], [0.574, 0.648, 8.627], [4.852, 9.296, 14.079], [0.94, 2.308, 10.714], [4.39, 5.626, 12.251], [8.234, 5.179, 7.74], [8.449, 9.976, 11.882], [5.866, 0.78, 7.629], [5.928, 5.554, 20.793], [9.428, 0.08, 18.675], [4.179, 6.667, 20.502], [6.04, 1.376, 17.158], [5.926, 4.181, 22.265], [4.252, 4.048, 18.166], [0.68, 2.89, 21.893], [5.712, 8.169, 17.93], [2.429, 4.181, 22.264], [0.57, 7.77, 16.405], [7.679, 8.14, 21.889], [3.978, 0.781, 14.831], [0.681, 9.396, 20.306], [9.459, 8.07, 18.35], [7.76, 3.957, 18.268], [8.185, 3.098, 13.658], [2.427, 5.554, 20.79], [2.428, 9.431, 22.265], [9.429, 0.307, 20.789], [9.428, 4.184, 22.266], [2.429, 1.74, 22.32], [5.929, 6.99, 22.318], [0.748, 9.177, 18.083], [0.68, 4.145, 20.309], [9.409, 6.604, 16.897], [9.13, 5.444, 18.638], [6.039, 5.323, 18.569], [0.762, 2.691, 13.563], [5.963, 1.347, 14.892], [7.677, 4.145, 20.31], [7.679, 2.89, 21.892], [7.735, 4.976, 16.404], [9.429, 1.742, 22.317], [2.428, 6.99, 22.315], [4.179, 1.419, 20.502], [9.429, 6.993, 22.317], [4.03, 5.505, 16.653], [7.772, 7.772, 16.48], [7.687, 0.025, 16.683], [7.677, 9.395, 20.305], [5.987, 2.743, 18.61], [0.35, -0.092, 16.554], [2.963, 7.319, 14.711], [0.441, 2.704, 16.235], [7.678, 6.67, 20.501], [2.681, 8.059, 17.679], [5.974, 0.037, 18.696], [6.944, 3.451, 15.1], [2.348, -0.096, 18.715], [9.581, 2.798, 18.437], [9.506, 1.279, 17.083], [5.928, 0.304, 20.792], [2.659, 2.868, 17.979], [4.34, 0.22, 16.695], [9.428, 9.433, 22.258], [0.68, 8.14, 21.889], [4.178, 9.392, 20.308], [0.68, 1.422, 20.502], [7.634, 9.073, 18.129], [0.935, 3.796, 18.212], [4.18, 4.143, 20.307], [5.929, 1.74, 22.318], [5.929, 9.431, 22.264], [4.179, 8.138, 21.891], [2.432, 5.325, 18.636], [7.678, 1.421, 20.501], [2.428, 0.304, 20.793], [2.18, 6.35, 16.489], [0.678, 6.67, 20.5], [4.07, 9.379, 18.25], [9.428, 5.556, 20.793], [4.18, 2.889, 21.891], [5.203, 3.254, 16.327], [9.716, 3.143, 12.228], [6.307, 0.843, 12.11], [4.879, 9.864, 12.279], [7.466, 3.023, 9.45], [1.966, 4.674, 15.021], [9.54, 6.446, 14.57], [0.865, 9.264, 15.255], [7.801, 2.478, 16.649], [6.765, -0.462, 14.997], [1.987, 1.856, 12.404], [6.001, 6.446, 16.633], [3.789, 4.121, 15.306], [6.049, 5.296, 14.351]]}, "run_times": ["melt and quench of 2 cells with the learned potential PET-MAD, 64 runs (158 atoms): 1,985 to 5,179 s each on 4 vCPUs (AMD EPYC, Intel Xeon).", "r²SCAN relaxation, 127 runs (158 atoms): 90 to 595 s each on 16 vCPUs (AMD EPYC, Intel Xeon).", "HSE06 single point, 4 runs (158 atoms): 403 to 1,016 s each on 16 vCPUs (AMD EPYC, Intel Xeon)."]}